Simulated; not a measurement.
{"material": "amorphous SiO₂/largely crystalline HfO₂ with an oxide layer of 75% Sn and 25% Na", "family": "dipole layers between amorphous silica and largely crystalline hafnia", "design": {"dopant": "Na", "codopant": "Sn", "share": 75}, "added_cations_1e14_per_cm2": {"Na": 1.81, "Sn": 5.44}, "method": "Learned potentials made this structure. NEP89 quenched the two films, and PET-MAD relaxed them, and then, with every mass set to 25 u, melted the middle of the stack at 5000 K, held it at 3200 K for 4.5 ps, cooled it to 1400 K in 9 ps and then to 100 K, and relaxed it. r²SCAN at 500 eV (PAW, Γ point, dipole correction) then relaxed it for up to 12 steps, towards 0.12 eV/Å. Atoms tagged 0 stayed where the potentials put them, and those tagged 2 moved as one body. The undoped stacks' and crystalline oxides' values were calculated beforehand in the DFT code, with the same PAW files. A threshold shift is the vacuum step of a blank, which is the same stack with a layer of HfO₂, less this stack's.", "check_against_measurements": "This method missed its check: for six elements, differences between mean shifts were 0.32 V off, where 0.25 was allowed and predicting no change gives 0.44. That supports a large change's direction, and not its size. The other quantities are unchecked. No measured shift was compared for Na. No measured shift was compared for Sn.", "limits": "There is no silicon channel, gate metal or fixed charge, and the layer was put at the interface by hand. The potentials have no explicit long-range electrostatics. PET-MAD's energies favour large dipoles more than r²SCAN's do, so it probably exaggerates differences between layers. The slab's free faces can set its gap. The melt's height is fixed by an assumed volume for each oxide, which the added thickness mostly repeats.", "note": "This is one small glass. Its step scatters from glass to glass by 0.6 to 1.2 V, depending on the layer, so only the mean of many is a prediction. A state's shares are as the DFT code divides it among the atoms, and another division would give other shares.", "zero_of_the_shifts": "The blank only adds HfO₂ to HfO₂, which should shift nothing, yet its vacuum step lies 0.26 ± 0.05 V from that of the stack with no layer, for an unknown cause. So the zero of these shifts is unsure by about that much, and those from the blank were mostly more negative than the measured ones.", "threshold_shift_of_all_cells_V": {"mean": -0.454, "standard_error": 0.077, "cells": 123, "mean_from_the_stack_with_no_layer": -0.196}, "r2SCAN": {"vacuum_step_hafnia_less_silica_eV": -1.157, "slab_gap_eV": 2.821, "highest_filled_state_shares": {"O": 0.95, "Si": 0.0, "Hf": 0.04, "Sn": 0.0, "Na": 0.0}, "lowest_empty_state_shares": {"O": 0.57, "Si": 0.01, "Hf": 0.04, "Sn": 0.37, "Na": 0.0}, "threshold_shift_V": -0.195, "largest_force_left_eV_per_angstrom": 0.094, "dopants": {"Na": {"effective_coordination_number": 4.82, "oxygen_bond_angstrom": 2.496, "share_of_its_oxygens_on_Si": 0.73, "share_of_its_oxygens_on_Hf": 0.36}, "Sn": {"effective_coordination_number": 4.99, "oxygen_bond_angstrom": 2.031, "share_of_its_oxygens_on_Si": 0.21, "share_of_its_oxygens_on_Hf": 0.67}}, "Si_O_Si_bridges": 44, "oxygens_on_one_Si": 8, "O_O_bonds": 0}, "structure_from_the_learned_potentials": {"cell_angstrom": [10.5, 10.5, 29.0], "elements": "O O O O Si O O Si O Si O Si O O O O O Si Si O O Si Si Si O Si O O O Si O O O Si Si O O O Si O Si O O Si O Si O O Si O O O O O Si O O O O O O Si O Si Si O O O Si O O Si O O Hf O O O O O Hf O Hf Hf O O O Hf Hf O Hf Hf O O Hf Hf O O O O O O O O O Hf O O Hf Hf O O O O O O O Hf O O O Hf Hf Hf O Hf Hf O O O Hf O O O Hf O O O Hf O Hf O Hf O Sn O O Sn Sn O O Sn O O Sn O O O O Na O O O Na Sn", "tags": "111010101100111010101010011111110101000001110000000000011001110011110001112212122212112122222111111122121221212212112121112111222212211221112122111111111111111111111", "positions_angstrom": [[4.991, 3.623, 10.592], [8.071, 8.183, 9.839], [0.48, 3.412, 16.524], [5.884, 2.443, 5.54], [10.368, 1.283, 13.357], [0.564, 1.267, 5.455], [4.224, 8.349, 16.357], [8.22, 1.629, 8.34], [8.862, 5.831, 9.033], [4.196, 5.066, 10.44], [4.979, 0.571, 7.305], [3.121, 4.092, 7.723], [5.494, 2.783, 14.065], [0.258, 8.719, 9.838], [10.079, 8.134, 13.984], [8.508, 2.124, 5.3], [9.066, 9.234, 11.892], [9.2, 8.319, 5.917], [1.397, 7.863, 9.016], [8.0, 7.351, 5.311], [5.62, 1.078, 9.783], [5.835, 0.018, 8.558], [9.463, 8.242, 10.719], [1.862, 1.843, 8.817], [3.276, 1.653, 5.671], [4.384, 7.711, 9.138], [8.552, 2.155, 9.828], [3.257, 4.872, 9.127], [1.988, 7.086, 13.987], [0.575, 7.113, 14.789], [10.297, 4.177, 10.546], [0.951, 6.291, 9.224], [7.012, 6.582, 7.588], [10.146, 5.692, 9.988], [3.934, 6.487, 6.21], [2.882, 8.133, 9.648], [9.583, 1.3, 7.537], [5.411, 6.386, 5.515], [4.66, 1.943, 6.49], [0.157, 7.94, 5.268], [6.974, 6.236, 5.987], [0.706, 10.414, 12.921], [3.138, 1.864, 9.824], [9.936, 2.566, 10.546], [1.915, 0.639, 7.726], [9.534, 1.0, 5.933], [1.792, 3.168, 7.855], [2.84, 7.321, 5.35], [8.152, 7.243, 8.548], [7.395, 0.229, 8.152], [2.162, 9.77, 5.465], [4.149, 7.168, 7.651], [7.429, 4.682, 5.669], [3.195, 5.057, 6.435], [1.643, 8.293, 5.848], [4.518, 1.411, 12.097], [4.986, 6.494, 10.068], [9.048, 9.944, 5.666], [7.467, 2.858, 7.582], [9.846, 6.722, 11.238], [3.364, 5.312, 11.797], [4.658, 1.443, 13.735], [4.41, 3.12, 7.579], [1.981, 0.748, 6.08], [4.574, 2.023, 10.595], [0.609, 1.764, 9.815], [5.379, 9.016, 9.01], [0.605, 2.293, 14.287], [7.337, 3.072, 5.974], [9.196, 7.953, 7.52], [1.437, 8.235, 7.444], [9.854, 9.514, 13.27], [4.165, 8.838, 19.906], [0.473, 8.849, 20.063], [2.246, 0.711, 23.304], [0.493, 7.11, 23.728], [4.935, 5.316, 15.319], [2.249, 9.958, 21.72], [7.523, 0.868, 19.934], [5.746, 9.965, 21.716], [9.245, 0.712, 23.302], [5.746, 7.438, 21.917], [9.266, 10.258, 19.616], [5.746, 0.715, 23.301], [9.077, 3.73, 18.101], [9.84, 2.187, 12.104], [5.746, 2.188, 21.911], [7.506, 2.279, 18.444], [7.497, 8.552, 22.2], [7.496, 4.67, 23.673], [5.746, 5.964, 23.305], [0.497, 3.298, 22.202], [3.997, 4.669, 23.677], [0.479, 0.904, 19.894], [7.574, 7.765, 18.268], [0.436, 2.423, 18.404], [6.319, 9.533, 17.883], [4.186, 3.63, 20.02], [7.47, 3.622, 20.087], [4.844, 7.383, 13.712], [0.496, 4.668, 23.673], [9.246, 7.433, 21.907], [2.1, 1.227, 17.897], [7.499, 7.112, 23.727], [7.456, 8.812, 20.029], [7.497, 3.302, 22.199], [2.246, 7.43, 21.914], [6.173, 3.936, 17.872], [3.995, 8.55, 22.204], [9.216, 5.052, 19.645], [7.496, 9.92, 23.675], [0.494, 9.917, 23.671], [2.26, 6.427, 18.029], [2.246, 2.181, 21.912], [3.816, 0.854, 19.919], [2.174, 8.946, 18.15], [3.994, 7.11, 23.732], [5.81, 5.042, 19.528], [9.247, 2.184, 21.913], [0.429, 6.153, 19.714], [4.101, 6.135, 19.688], [2.277, 5.132, 19.628], [3.995, 3.301, 22.202], [3.828, 7.676, 18.224], [7.516, 6.212, 19.686], [2.128, 10.285, 19.605], [2.246, 5.961, 23.306], [5.745, 4.716, 21.718], [3.995, 1.861, 23.728], [3.997, 9.919, 23.677], [2.224, 2.803, 15.435], [7.495, 1.862, 23.726], [9.244, 9.961, 21.717], [9.136, 0.323, 13.991], [5.704, 10.366, 19.676], [9.247, 4.71, 21.716], [0.496, 1.859, 23.731], [0.346, 3.613, 20.069], [0.525, 7.655, 18.217], [9.254, 1.207, 18.108], [9.246, 5.964, 23.3], [9.226, 6.292, 17.708], [0.497, 8.547, 22.199], [2.248, 4.71, 21.721], [5.622, 7.19, 15.559], [2.233, 3.672, 18.346], [10.344, 5.655, 14.777], [3.572, 5.855, 13.7], [5.922, 3.557, 15.839], [0.689, 7.722, 16.245], [2.516, 4.304, 14.308], [6.506, 10.331, 16.002], [5.81, 6.749, 17.754], [4.052, 2.848, 16.509], [9.427, 4.729, 16.291], [5.612, 1.462, 18.408], [7.66, 4.531, 15.485], [9.284, 8.884, 18.109], [5.407, 0.089, 14.378], [0.522, 4.361, 13.015], [7.082, 1.72, 16.336], [7.217, 8.405, 15.796], [3.164, 1.354, 14.367], [3.149, 9.263, 14.485], [3.802, 2.344, 18.468]]}, "structure_after_r2SCAN": {"cell_angstrom": [10.5, 10.5, 29.0], "elements": "O O O O Si O O Si O Si O Si O O O O O Si Si O O Si Si Si O Si O O O Si O O O Si Si O O O Si O Si O O Si O Si O O Si O O O O O Si O O O O O O Si O Si Si O O O Si O O Si O O Hf O O O O O Hf O Hf Hf O O O Hf Hf O Hf Hf O O Hf Hf O O O O O O O O O Hf O O Hf Hf O O O O O O O Hf O O O Hf Hf Hf O Hf Hf O O O Hf O O O Hf O O O Hf O Hf O Hf O Sn O O Sn Sn O O Sn O O Sn O O O O Na O O O Na Sn", "tags": "111010101100111010101010011111110101000001110000000000011001110011110001112212122212112122222111111122121221212212112121112111222212211221112122111111111111111111111", "positions_angstrom": [[5.035, 3.678, 10.502], [8.072, 8.208, 9.824], [0.541, 3.828, 16.414], [5.884, 2.443, 5.54], [10.412, 1.478, 13.375], [0.564, 1.267, 5.455], [4.28, 8.781, 16.203], [8.22, 1.629, 8.34], [8.864, 5.849, 9.045], [4.232, 5.112, 10.404], [4.979, 0.571, 7.305], [3.121, 4.092, 7.723], [5.545, 3.154, 13.97], [0.275, 8.78, 9.815], [10.096, 8.338, 13.863], [8.508, 2.124, 5.3], [9.09, 9.415, 11.793], [9.2, 8.319, 5.917], [1.412, 7.902, 9.02], [8.0, 7.351, 5.311], [5.621, 1.083, 9.781], [5.835, 0.018, 8.558], [9.467, 8.326, 10.691], [1.862, 1.843, 8.817], [3.276, 1.653, 5.671], [4.391, 7.731, 9.125], [8.573, 2.184, 9.82], [3.253, 4.895, 9.12], [2.075, 7.375, 13.832], [0.689, 7.432, 14.67], [10.322, 4.237, 10.518], [0.964, 6.338, 9.243], [7.012, 6.582, 7.588], [10.152, 5.755, 9.996], [3.934, 6.487, 6.21], [2.898, 8.163, 9.652], [9.583, 1.3, 7.537], [5.411, 6.386, 5.515], [4.66, 1.943, 6.49], [0.157, 7.94, 5.268], [6.974, 6.236, 5.987], [0.726, 10.617, 12.874], [3.152, 1.887, 9.804], [9.949, 2.633, 10.537], [1.915, 0.639, 7.726], [9.534, 1.0, 5.933], [1.792, 3.168, 7.855], [2.84, 7.321, 5.35], [8.152, 7.243, 8.548], [7.395, 0.229, 8.152], [2.162, 9.77, 5.465], [4.149, 7.168, 7.651], [7.429, 4.682, 5.669], [3.195, 5.057, 6.435], [1.643, 8.293, 5.848], [4.544, 1.602, 12.083], [5.028, 6.523, 10.028], [9.048, 9.944, 5.666], [7.467, 2.858, 7.582], [9.847, 6.808, 11.231], [3.457, 5.397, 11.788], [4.748, 1.778, 13.694], [4.41, 3.12, 7.579], [1.981, 0.748, 6.08], [4.597, 2.09, 10.545], [0.62, 1.798, 9.834], [5.393, 9.02, 8.99], [0.686, 2.461, 14.301], [7.337, 3.072, 5.974], [9.196, 7.953, 7.52], [1.437, 8.235, 7.444], [9.863, 9.724, 13.173], [4.245, 9.424, 19.786], [0.575, 9.423, 19.935], [2.347, 1.322, 23.194], [0.595, 7.72, 23.618], [5.043, 5.725, 15.24], [2.35, 10.569, 21.61], [7.626, 1.421, 19.838], [5.848, 10.576, 21.606], [9.346, 1.323, 23.192], [5.848, 8.049, 21.807], [9.366, 10.792, 19.499], [5.847, 1.326, 23.19], [9.191, 4.26, 18.027], [9.858, 2.346, 12.115], [5.847, 2.799, 21.8], [7.605, 2.82, 18.366], [7.598, 9.163, 22.09], [7.598, 5.28, 23.563], [5.847, 6.575, 23.195], [0.599, 3.908, 22.092], [4.098, 5.28, 23.567], [0.597, 1.465, 19.781], [7.668, 8.291, 18.133], [0.527, 2.967, 18.327], [6.389, 10.056, 17.764], [4.288, 4.216, 19.902], [7.57, 4.199, 19.978], [4.878, 7.707, 13.584], [0.597, 5.278, 23.563], [9.348, 8.044, 21.797], [2.189, 1.792, 17.715], [7.6, 7.723, 23.617], [7.564, 9.383, 19.9], [7.598, 3.912, 22.089], [2.347, 8.041, 21.804], [6.288, 4.466, 17.749], [4.096, 9.161, 22.094], [9.317, 5.625, 19.542], [7.598, 10.53, 23.565], [0.596, 10.528, 23.561], [2.375, 6.973, 17.918], [2.347, 2.791, 21.802], [3.892, 1.428, 19.802], [2.268, 9.497, 18.003], [4.095, 7.721, 23.622], [5.912, 5.61, 19.392], [9.348, 2.794, 21.802], [0.52, 6.735, 19.57], [4.204, 6.708, 19.58], [2.376, 5.701, 19.517], [4.097, 3.912, 22.092], [3.927, 8.225, 18.112], [7.62, 6.78, 19.57], [2.23, 10.83, 19.478], [2.347, 6.572, 23.195], [5.847, 5.327, 21.608], [4.097, 2.471, 23.618], [4.099, 10.53, 23.567], [2.301, 3.073, 15.448], [7.596, 2.473, 23.616], [9.345, 10.572, 21.607], [9.158, 0.506, 13.964], [5.805, 10.922, 19.57], [9.348, 5.321, 21.606], [0.597, 2.47, 23.621], [0.447, 4.202, 19.966], [0.631, 8.196, 18.057], [9.349, 1.737, 18.016], [9.347, 6.574, 23.189], [9.303, 6.799, 17.559], [0.598, 9.158, 22.089], [2.35, 5.32, 21.611], [5.679, 7.628, 15.43], [2.327, 4.22, 18.255], [10.486, 5.969, 14.704], [3.656, 6.12, 13.636], [6.023, 3.975, 15.725], [0.822, 8.144, 16.081], [2.607, 4.582, 14.316], [6.69, 10.782, 15.892], [5.898, 7.254, 17.648], [4.17, 3.302, 16.426], [9.502, 5.175, 16.206], [5.716, 2.025, 18.344], [7.781, 4.899, 15.346], [9.381, 9.412, 17.973], [5.58, 0.464, 14.295], [0.611, 4.554, 13.005], [7.2, 2.176, 16.254], [7.304, 8.821, 15.727], [3.285, 1.644, 14.388], [3.213, 9.598, 14.256], [3.903, 2.904, 18.379]]}, "run_times": ["melt and quench of 2 cells with the learned potential PET-MAD, 64 runs (165 atoms): 2,116 to 9,102 s each on 4 vCPUs (AMD EPYC, Intel Xeon).", "r²SCAN relaxation, 128 runs (165 atoms): 138 to 1,027 s each on 16 vCPUs (AMD EPYC, Intel Xeon).", "HSE06 single point, 4 runs (165 atoms): 750 to 912 s each on 16 vCPUs (Intel Xeon)."]}